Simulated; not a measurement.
{"formula": "MnSe2", "space_group": "Cmce", "property": "Bader charges", "method": {"name": "r²SCAN+rVV10, with Bader's analysis of the density", "program": "our DFT code", "known_error": "In our tests on over 100 crystals, our DFT code's and VASP's mean charges of an element differed by 0.01 e in the median, and by about 0.3 e at most, in perchlorates, where our DFT code's match a calculation with all the electrons."}, "notes": ["A Bader charge is not an oxidation state: in a salt it's usually smaller, and in an alloy it also counts how the atoms share the space.", "Our own script averages the atoms' charges, and gives any maximum of the density on a bond between two like atoms of a non-metal or metalloid to those atoms.", "Electrons between the atoms, as in an electride, count as an atom's unless the density has a maximum there.", "The remaining notes are on the crystal's structure and ground state.", "Without a U, r²SCAN+rVV10 can turn an insulating sulfide or selenide with moments into a metal, as r²SCAN did GaV₄S₈ in our tests, though most such metals had no gap in HSE06 either.", "r²SCAN+rVV10 can give a metal moments that are too large, or that the real one lacks, and can choose the wrong order.", "r²SCAN's large moments on Mn made several metals' volumes over 5% too large in our tests."], "structure": {"cell": {"a": 3.573, "b": 6.135, "c": 11.719}, "sites": [["Mn", "4a", 0, 0, 0], ["Se", "8f", 0, 0.1664, 0.381]], "relaxed_in": "r²SCAN+rVV10", "starting_structure": "a calculated one from the Alexandria database"}, "values": {"mean_charges_e": {"Mn": 1.15, "Se": -0.58}, "mean_basin_volumes_Å3": {"Mn": 10.2, "Se": 27.0}}, "ground_state": {"method": "r²SCAN+rVV10", "program": "our DFT code", "energy_above_hull_meV_per_atom": 7, "magnetic_order": "ferromagnetic"}, "notes_on_the_results": {"notes": ["The remaining notes are on the crystal's structure and ground state.", "The crystal lies 7 meV per atom above another structure of this formula, one built by analogy with a form of VSe₂, in space group P-3m1."]}, "run_times": {"this_property": ["Our DFT code, r²SCAN+rVV10 single point with Bader charges (6 atoms, 784 k-points, spin-polarised): 29 s on 16 vCPUs (AMD EPYC)."]}}